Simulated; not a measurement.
{"property": "XPS core-level shifts at a defect", "host": "wurtzite AlN", "formula": "AlN", "space_group": "P6_3mc", "defect": "Zr on a site of Al next to an interstitial N", "symbol": "Zr_Al–N_i(0)", "charge": 0, "series": ["Core-level shifts of Zr in wurtzite AlN", "Core-level shifts of the host's atoms around a guest on a site of Al next to an interstitial N in wurtzite AlN"], "method": "Every value is calculated by DFT, and not measured, in the plane-wave PAW program VASP 6.6.1. The cell has 160 sites, on a lattice from r²SCAN in our DFT code, with one mean-value k-point, a cutoff of 410 eV and the PAW files Al_GW, N and Zr_sv. The start is the lowest state of this charge in an earlier search of many sites, shapes and spins, in r²SCAN and HSE06. Its relaxation is in the meta-GGA r²SCAN, as a closed shell. That state's bonds, charges and core levels are used to choose at most three atoms, within 5.5 Å of the defect. On that structure, r²SCAN, the screened hybrid HSE06 and the GGA PBEsol give each one's binding energy as the difference of two total energies (ΔSCF), without and with a whole core hole. Its electron leaves the cell, the valence electrons relax, and the atoms and the other core electrons are held. The hole has no spin, and there is no spin–orbit coupling. Such an energy holds a constant of the PAW file, so only its shift is given, from a reference in the same supercell. Our own code aligns each cell with the perfect one by its far atoms' core levels, and takes out the potential of a charged defect's images, as Kumagai and Oba's point charges (Phys. Rev. B 89, 195205) in the crystal's calculated static permittivity. Bader charges are from critic2, with the smooth valence density summed in the whole density's basins, so they can differ from all-electron ones. The warm-ups start from neutral atoms' density, which in a charged cell draws a harmless warning from VASP's mixer (BRMIX).", "definitions": "A positive shift is to a higher binding energy. It's that between two peaks of one sample, with one Fermi level, in the limit of few defects. A defect that moves the Fermi level also moves all the peaks together, which isn't counted. A charged defect's own potential is counted, with no screening by free carriers or by a nearby defect of the other sign. The initial-state part is from the Kohn–Sham core level in the ground state, and the screening part is the rest, which is negative where the electrons screen the hole better than at the reference. The final state is the one that an SCF with a closed shell reached, and there are no satellites, widths or intensities. Few atoms lie beside a dilute defect, so a shift doesn't show that its peak could be seen. A small v is a vacancy.", "lab_check": "This method missed its lab check, whose mark was a mean miss of 25%. On 36 shifts of a host's atom with one or two known bonds changed, r²SCAN's mean miss was 0.63 eV, or 56% of the measured shifts' mean size (59% in HSE06 and 52% in PBEsol). Of the 34 that were measured at 0.3 eV or more, it gave 33 the right sign and 1 almost no shift, but it gave the smaller shift of Si–H in silicon the wrong sign. All are lines of O, C, Si, Ge or As, so no metal's line was checked, and none was measured at a lone defect in a bulk crystal. They are of the same bond at a surface, at an interface or in a film, where its strain, screening and charge differ. Our shift was too large in 13 of the 14 where our defect was charged (mostly O–H), and too small in 15 of the 22 where it was neutral. On 6 shifts between two forms of a guest, mostly in heavily doped or implanted samples, r²SCAN's mean miss was 2.55 eV (89%), with every sign right. Most of that miss is from two shifts in SiO₂ between forms of opposite charge, which it made about 2.5 times too large.", "known_error": "In our tests in r²SCAN, a cell about twice as large moved 35 shifts at 16 charged defects by a mean 0.02 eV (1.5% of their mean size) and at most 0.08, and 12 shifts at 6 neutral ones by a mean 0.04 eV (6%) and at most 0.15, at a deep defect in silicon. A cutoff of 600 eV with harder PAW files for the light elements moved 20 shifts by a mean 0.01 eV (0.7%). Like atoms' core levels in the perfect cells differ by up to 0.04 eV, and mostly by under 0.01, so a shift of under 0.1 eV means little. Searching 61 defects again, with three times the random moves, found a lower state at 7 of their 183 stable charges (4%).", "notes": ["In our tests on a few gas molecules, the frozen core of this PAW file for Al put two Al 2p shifts a mean 0.15 eV (12%) off all-electron ΔSCF's in PySCF."], "lines": [{"line": "Zr 3d", "atom": "Zr2", "which": "the defect's own Zr", "neighbours_in_r²SCAN": "6 N at 2.05 to 2.83 Å", "Bader_charge_in_r²SCAN_e": 2.25, "against": "the line of Zr_Al(+1) in the same crystal", "shift_eV": {"r²SCAN": -1.18, "HSE06": -1.2, "PBEsol": -1.12}, "agreement_between_methods": "The three methods agree on the sign. They span 0.08 eV, or 7% of their mean size.", "parts_in_r²SCAN_eV": {"initial_state": -1.12, "screening": -0.06}, "alignment_and_images_included_in_r²SCAN_eV": -0.38, "reference_sites_in_r²SCAN": [{"neighbours": "5 N at 2.04 to 2.91 Å", "Bader_charge_e": 2.26}]}, {"line": "N 1s", "atom": "N1", "which": "part of the defect itself, on no site of N's own or sharing one", "neighbours_in_r²SCAN": "1 N at 1.48 Å, 2 Al at 1.78 to 1.91 Å and 1 Zr at 2.08 Å", "Bader_charge_in_r²SCAN_e": -1.43, "against": "the line of N in the perfect crystal", "note": "With the hole the far atoms feel only part of the charge that they do of a hole in the perfect crystal (69% in PBEsol). So some charge may have fallen towards that hole, or another final state may lie close by, and this shift is less sure.", "shift_eV": {"r²SCAN": 0.16, "HSE06": 0.19, "PBEsol": 0.24}, "agreement_between_methods": "The three methods agree on the sign. They span 0.08 eV, or 41% of their mean size.", "parts_in_r²SCAN_eV": {"initial_state": 0.27, "screening": -0.11}, "alignment_and_images_included_in_r²SCAN_eV": 0.12, "reference_sites_in_r²SCAN": [{"neighbours": "4 Al at 1.89 to 1.90 Å", "Bader_charge_e": -2.4}]}, {"line": "Al 2p", "atom": "Al5", "which": "the Al whose bonds the defect changes most, or one of several such, which is on or near a site of its own, 1.9 Å from the nearest part of the defect", "neighbours_in_r²SCAN": "5 N at 1.90 to 1.93 Å", "Bader_charge_in_r²SCAN_e": 2.43, "against": "the line of Al in the perfect crystal", "shift_eV": {"r²SCAN": -0.18, "HSE06": -0.18, "PBEsol": -0.18}, "agreement_between_methods": "The three methods agree on the sign. They span 0.00 eV, or 0% of their mean size.", "parts_in_r²SCAN_eV": {"initial_state": -0.13, "screening": -0.05}, "alignment_and_images_included_in_r²SCAN_eV": 0.12, "reference_sites_in_r²SCAN": [{"neighbours": "4 N at 1.89 to 1.90 Å", "Bader_charge_e": 2.4}]}], "structure_in_r²SCAN": {"shape": "One Zr lies on a 4-fold site of Al, with 6 N at 2.05 to 2.83 Å. One N lies 0.79 Å from a 4-fold site of N, with 1 N at 1.48 Å, 2 Al at 1.78 to 1.91 Å and 1 Zr at 2.08 Å. Those two atoms are 2.08 Å apart. Of the host's other atoms, these have drawn apart: Al–N from 1.89 to 2.92 Å.", "largest_force_eV_per_Å": 0.03, "triplet_above_the_closed_shell_at_this_structure_and_k_point_eV": 3.77, "nearest_and_most_shifted_atoms": {"columns": "atom, x, y and z (Å from the defect's middle), Bader charge (e), and initial-state shift (eV; Al 2p, N 1s and Zr 3d) from its own site in the perfect crystal, or for one of the defect's own atoms from its reference", "rows": ["N1 0.273 0.271 0.965 -1.43 +0.27", "Zr2 -0.273 -0.270 -0.965 +2.25 -1.12", "N3 -0.465 -1.018 0.965 -1.44 +0.26", "Al4 -0.245 1.797 1.719 +2.39 -0.44", "Al5 1.311 -1.190 1.633 +2.43 -0.13", "N6 1.438 -1.266 -1.489 -2.20 +0.11", "N7 -2.046 -1.263 -1.499 -2.24 -0.17", "N8 -0.306 1.766 -1.497 -2.24 -0.17", "N9 1.331 2.584 1.077 -2.38 -0.31", "N10 2.914 -0.289 1.074 -2.39 -0.38", "N11 -0.296 -0.258 -3.795 -2.39 +0.64", "Al12 2.798 1.520 1.647 +2.40 +0.03", "Al13 -2.042 -1.333 1.722 +2.39 -0.45", "N14 -0.309 1.574 3.581 -2.40 +0.06", "Al15 1.275 2.507 -0.807 +2.40 -0.03", "Al16 1.320 -1.200 -3.370 +2.40 +0.16", "N17 1.334 -3.033 1.073 -2.39 -0.38", "N18 -1.942 -3.090 1.074 -2.38 -0.31", "Al19 -0.295 -0.259 -5.759 +2.39 +0.35"]}, "references": {"Zr_Al(+1)": "One Zr lies on a 4-fold site of Al, with 5 N at 2.04 to 2.91 Å."}, "primitive_cell_Å": ["3.1071 0.0000 0.0000", "-1.5536 2.6908 0.0000", "0.0000 0.0000 4.9789"], "supercell_matrix": [[-4, 0, 0], [1, -2, 2], [2, 5, 0]], "nearest_image_Å": 12.4}, "run_times": ["r²SCAN relaxation in VASP, with core levels and a triplet's single point, 2 runs (160 to 161 atoms): 414 to 684 s each on 16 vCPUs (AMD EPYC).", "r²SCAN relaxation of the perfect cell in VASP, with core levels (160 atoms): 205 s on 16 vCPUs (AMD EPYC).", "r²SCAN single point in VASP, and its Bader charges in critic2, 3 runs (160 to 161 atoms): 245 to 392 s each on 16 vCPUs (AMD EPYC).", "r²SCAN single points without a core hole and with each, in VASP, from a semilocal warm-up, 4 runs (160 to 161 atoms): 252 to 1,189 s each on 16 vCPUs (AMD EPYC).", "HSE06 single point without a core hole, in VASP, from a semilocal warm-up, 3 runs (160 to 161 atoms): 532 to 627 s each on 16 vCPUs (AMD EPYC, Intel Xeon).", "HSE06 single point with a core hole, in VASP, from a semilocal warm-up, 6 runs (160 to 161 atoms): 383 to 752 s each on 16 vCPUs (AMD EPYC, Intel Xeon).", "PBEsol single points without a core hole and with each, in VASP, from a semilocal warm-up, 4 runs (160 to 161 atoms): 89 to 346 s each on 16 vCPUs (AMD EPYC, Intel Xeon).", "PBEsol single point without a core hole, in VASP, from a semilocal warm-up (160 atoms): 59 s on 16 vCPUs (Intel Xeon)."]}